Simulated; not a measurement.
{"formula": "Nb4Ir5Zn", "space_group": "P4/mmm", "property": "relaxed structure and formation energy", "method": {"name": "r²SCAN", "program": "dft", "known_error": "On alloys and other crystals with few anions or none in our tests, it missed measured formation enthalpies by 0.05 eV per atom and volumes by 1.5% on average. Its competing phases and elements may have used any of our builds. Put on one zero, their energies agreed within 0.13 meV per atom in nine of ten, but about one magnetic run in fifty ended in another state."}, "notes": ["A learned potential took the relaxation's first steps, and DFT finished it. No distortion of lower symmetry was looked for, except any that an order of spins or orbitals brings, so the crystal may be unstable against one.", "The values with spin–orbit coupling rest on a further run, with no atom moved. All the others leave it out.", "The hull is built from a list of measured and predicted phases of these elements, in the same method. Most of those were relaxed by a learned potential and then loosely by DFT, which in a few left the potential's cell as it was.", "In our tests the cohesive energies of 22 transition metals missed by 0.4 eV per atom on average, and a compound carries its elements' errors in proportion.", "The states at the Fermi level are averaged over about 0.1 eV.", "A label such as Nb1 counts that element's sites, in the structure's order.", "The formation energy is relative to bcc Nb, fcc Ir and hcp Zn.", "Our list of phases has no other structure of this formula, so none was compared."], "values": {"formation_energy_eV_per_atom": -0.536, "energy_above_hull_meV_per_atom": 47, "cohesive_energy_eV_per_atom": 6.82, "band_gap_eV": 0.0, "states_at_fermi_level_per_eV_per_atom": 0.71, "unenhanced_sommerfeld_coefficient_mJ_per_K2_per_mol_of_atoms": 1.67, "density_g_per_cm3": 15.06, "volume_Å3_per_atom": 15.42, "magnetic_order": "none", "formation_energy_with_spin_orbit_eV_per_atom": -0.527, "band_gap_with_spin_orbit_eV": 0.0, "states_at_fermi_level_with_spin_orbit_per_eV_per_atom": 0.72, "dimensions_of_bonding": 3, "is_polar": false, "nearest_neighbours_Å": {"Ir–Zn": 2.64, "Nb–Ir": 2.74}, "neighbours": {"Nb1": "8 Ir at 2.80 Å and 4 Nb at 2.88 Å [cuboctahedron]", "Nb2": "8 Ir (4 at 2.74 and 4 at 2.81 Å) and 4 Nb at 2.88 Å [cuboctahedron]", "Ir1": "8 Nb at 2.80 Å and 4 Ir at 2.88 Å [cuboctahedron]", "Ir2": "8 Nb (4 at 2.80 and 4 at 2.81 Å) and 4 Ir at 2.88 Å [cuboctahedron]", "Ir3": "4 Zn at 2.64 Å, 4 Nb at 2.74 Å and 4 Ir at 2.88 Å [cuboctahedron]", "Zn": "8 Ir at 2.64 Å and 4 Zn at 2.88 Å [cuboctahedron]"}, "shortest_distances_of_other_pairs_Å": {"Nb–Zn": 3.5}, "lowest_mixture_of_other_formulas": [{"formula": "NbIr", "space_group": "Cmcm", "share_of_atoms": 0.6, "formation_energy_eV_per_atom": -0.59}, {"formula": "NbIr2Zn", "space_group": "I4/mmm", "share_of_atoms": 0.4, "formation_energy_eV_per_atom": -0.572, "structure_is_from": "Alexandria"}], "energy_above_that_mixture_meV_per_atom": 47}, "structure": {"cell": {"a": 2.884, "c": 18.533}, "sites": [["Nb", "2g", 0, 0, 0.1033], ["Nb", "2g", 0, 0, 0.311], ["Ir", "1c", 0.5, 0.5, 0], ["Ir", "2h", 0.5, 0.5, 0.207], ["Ir", "2h", 0.5, 0.5, 0.4097], ["Zn", "1b", 0, 0, 0.5]], "relaxed_in": "r²SCAN", "before_relaxation": {"source": "a calculated one from the Alexandria database", "space_group": "P4/mmm", "cell": {"a": 2.897, "c": 18.807}, "sites": [["Nb", "2g", 0, 0, 0.103], ["Nb", "2g", 0, 0, 0.3098], ["Ir", "1c", 0.5, 0.5, 0], ["Ir", "2h", 0.5, 0.5, 0.2064], ["Ir", "2h", 0.5, 0.5, 0.4083], ["Zn", "1b", 0, 0, 0.5]]}}, "notes_on_the_results": {"notes": ["No lower state came from starting with parallel or opposed spins."]}, "run_times": {"relaxation_and_ground_state": ["The learned potential PET-MAD, first guess at the structure, which DFT may not use (10 atoms): 14 s on 4 vCPUs (AMD EPYC).", "r²SCAN single point, 11 runs: from 9 s (10 atoms, 196 k-points, light settings) to 39 s (20 atoms, 98 k-points, spin-polarised, light settings) on 4 vCPUs (AMD EPYC), summing to 4.0 min.", "r²SCAN relaxation (10 atoms, 242 k-points, 5 steps): 22 s on 4 vCPUs (AMD EPYC).", "r²SCAN relaxation (10 atoms, 576 k-points, 4 steps): 11 s on 16 vCPUs (AMD EPYC).", "r²SCAN single point with band energies (10 atoms, 392 k-points, bands at 171 k-points): 11 s on 16 vCPUs (AMD EPYC).", "r²SCAN single point with density of states (10 atoms, 162 k-points, 1,296-point k-mesh for the density of states): 25 s on 4 vCPUs (AMD EPYC).", "r²SCAN+SOC single point with density of states (10 atoms, 162 k-points, 1,296-point k-mesh for the density of states): 25 s on 16 vCPUs (AMD EPYC).", "Together these used 33 vCPU-minutes."]}}